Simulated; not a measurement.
{"formula": "Tl3BrCl2", "space_group": "Immm", "property": "orbital make-up of the electronic states", "method": {"name": "r²SCAN+rVV10, with Löwdin's projections of the states", "program": "our DFT code", "known_error": "In our tests on 61 crystals, our DFT code and VASP agreed within 0.05 eV on a centre and 1 point on a share nine times in ten, but another choice of orbitals often changes a share by 10 to 60% of itself, and typically moves a centre by 0.1 eV, or by 0.3 for an early metal's d and 0.7 for a metal's p."}, "notes": ["Our DFT code projects the states on free atoms' orbitals, made orthogonal by Löwdin's method, and our own script averages over energy, so counts and shares are approximate.", "A shell's centre is the mean energy of the middle 80% of its filled states, over all its element's atoms, and its marks are the means around their 10% and 90% points. Its count includes its share of the bonds, so a formally empty shell has one too.", "Energies are from the valence-band top, and states are counted down to −17 eV. A shell may have gaps between its marks, so its centre is a mean and needn't be a level. Weight in a distant band can pull a mark far out, and the centre too.", "The shares of the highest filled and the lowest empty state are means over any states that are degenerate with them. Those within 0.3 eV can differ, since a flatter band nearby can outweigh that state.", "The rest of the states lies in shells that aren't named, such as most elements' outer s, or in no orbital, as between the atoms.", "These states are calculated without spin–orbit coupling, which would split Br 4p and Tl 6p.", "The remaining notes are on the crystal's structure and ground state.", "Without spin–orbit coupling, the gap in r²SCAN+rVV10 of a halide of Tl or Pb is typically about 10% too narrow.", "With spin–orbit coupling a gap in r²SCAN+rVV10 is usually too narrow, so it needn't be nearer the real one than the gap without."], "structure": {"cell": {"a": 4.561, "b": 6.453, "c": 13.636}, "sites": [["Tl", "2a", 0, 0, 0], ["Tl", "4i", 0, 0, 0.3252], ["Br", "2d", 0.5, 0, 0.5], ["Cl", "4j", 0.5, 0, 0.164]], "relaxed_in": "r²SCAN+rVV10", "starting_structure": "a calculated one from the Alexandria database"}, "values": {"filled_shells": {"Tl 6s": {"electrons_per_atom": 1.9, "centre_eV": -3.78, "lower_mark_eV": -5.1, "upper_mark_eV": -0.7}, "Tl 6p": {"electrons_per_atom": 0.8, "centre_eV": null, "lower_mark_eV": null, "upper_mark_eV": -1.6}, "Br 4p": {"electrons_per_atom": 5.3, "centre_eV": -2.03, "lower_mark_eV": -4.0, "upper_mark_eV": -0.8}, "Cl 3p": {"electrons_per_atom": 5.4, "centre_eV": -2.37, "lower_mark_eV": -4.1, "upper_mark_eV": -1.1}}, "shares_within_0.3_eV_of_the_valence_band_top_percent": {"Tl 6s": 37, "Cl 3p": 31, "Br 4p": 29, "Tl 6p": 2, "the rest": 1}, "shares_within_0.3_eV_of_the_conduction_band_bottom_percent": {"Tl 6p": 82, "Cl 3p": 1, "Tl 6s": 1, "Br 4p": 1, "the rest": 15}, "shares_of_the_highest_filled_state_percent": {"Tl 6s": 38, "Cl 3p": 33, "Br 4p": 28}, "shares_of_the_lowest_empty_state_percent": {"Tl 6p": 84, "the rest": 16}}, "ground_state": {"method": "r²SCAN+rVV10", "program": "our DFT code", "energy_above_hull_meV_per_atom": 40, "magnetic_order": "none"}, "notes_on_the_results": {"notes": ["Part of Tl 6p lies far down, among the s bands, which pull its lower mark down to −14.6 eV, and can pull its centre too, which comes out at −4.62 eV, so neither is given as a value."]}, "run_times": {"this_property": ["Our DFT code, r²SCAN+rVV10 single point with density of states (6 atoms, 6×6×6 k-mesh, 13×13×13 k-mesh for the density of states): 23 s on 16 vCPUs (Intel Xeon)."]}}